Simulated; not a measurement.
{"material": "amorphous Al₆₇Zr₂₇Nb₆ oxide", "nominal_atomic_percent": {"Al": 24.86, "Nb": 2.23, "O": 62.89, "Zr": 10.02}, "how_its_cells_were_made": "The learned potential PET-MAD-S 1.6 cooled 6 melts of about 100 atoms (starting temperature 3600 to 3800 K) at 79 to 84 K/ps, with its pressure corrected to DFT's, to 45% of their starting temperature, and then to 300 K in a few ps. VASP, in r²SCAN+rVV10 without spin, then relaxed each glass's atoms and volume at 0 K. Springs kept the hot anions from pairing. So fast a quench leaves more disorder than a real glass has, and the composition may really crystallise or unmix.", "cell": "Number 4 of 6. One cell's values scatter about the glass's.", "atoms_in_the_cell": {"Al": 24, "Nb": 2, "O": 61, "Zr": 10}, "structure": {"method": "A learned potential's quench, last relaxed in r²SCAN+rVV10 by our DFT code.", "cubic_cell_side_angstrom": 10.176, "positions_angstrom": {"Al": [[1.74, 4.86, 6.83], [5.61, 6.08, 9.34], [0.25, 4.17, 4.45], [2.0, 10.15, 3.35], [3.11, 5.59, 4.16], [0.18, 2.69, 8.26], [3.81, 4.41, 1.78], [9.86, 0.82, 5.12], [7.81, 4.09, 5.67], [5.15, 6.85, 1.82], [4.91, 9.57, 2.74], [4.07, 0.28, 5.65], [8.79, 2.07, 0.25], [5.47, 3.2, 4.15], [0.13, 2.24, 2.67], [5.99, 6.39, 4.35], [6.02, 8.74, 7.76], [4.93, 5.53, 6.68], [8.25, 6.91, 6.61], [7.31, 4.14, 8.38], [2.24, 7.54, 2.18], [3.89, 9.05, 0.07], [9.72, 9.74, 1.59], [7.42, 1.64, 2.76]], "Nb": [[1.55, 6.91, 8.99], [1.98, 0.25, 7.83]], "O": [[9.84, 6.55, 9.3], [7.32, 2.55, 4.56], [8.58, 2.88, 1.98], [4.29, 2.43, 10.06], [5.34, 6.98, 7.76], [8.33, 0.05, 5.66], [4.97, 5.19, 0.65], [0.37, 0.81, 6.9], [7.52, 0.85, 0.96], [6.06, 4.67, 5.32], [2.85, 9.28, 6.5], [0.15, 1.3, 1.06], [7.31, 5.48, 9.66], [5.56, 9.64, 6.25], [9.76, 3.56, 9.73], [0.06, 2.39, 4.48], [3.45, 6.06, 2.43], [9.34, 1.33, 8.87], [1.83, 6.62, 7.03], [9.61, 7.87, 6.06], [1.29, 9.15, 2.06], [6.43, 0.21, 3.34], [7.21, 7.32, 5.21], [0.58, 4.03, 2.67], [7.9, 5.31, 7.11], [7.21, 2.97, 9.82], [3.23, 7.58, 9.47], [5.78, 8.0, 3.22], [3.47, 4.45, 6.79], [5.48, 1.91, 7.89], [5.11, 9.49, 9.09], [9.26, 9.1, 10.09], [2.54, 10.13, 9.69], [5.0, 1.8, 5.18], [3.97, 4.0, 3.55], [1.69, 4.97, 5.01], [6.04, 2.89, 2.41], [8.63, 8.34, 2.24], [2.0, 7.3, 3.93], [2.41, 3.71, 0.97], [0.94, 8.76, 8.1], [1.35, 6.69, 0.93], [6.25, 5.66, 2.75], [6.13, 7.43, 0.41], [8.83, 5.63, 1.47], [5.48, 4.54, 8.19], [0.45, 3.73, 6.92], [7.73, 7.98, 7.99], [3.64, 9.93, 3.96], [0.93, 9.84, 4.67], [9.07, 0.54, 3.18], [7.78, 2.92, 7.08], [8.94, 4.96, 4.71], [4.51, 0.35, 1.22], [1.95, 1.58, 2.7], [7.17, 0.19, 8.16], [4.37, 6.4, 5.14], [3.85, 8.28, 1.7], [3.2, 1.4, 6.85], [1.86, 2.16, 8.81], [1.87, 5.06, 8.91]], "Zr": [[5.96, 1.11, 9.82], [9.08, 9.66, 8.07], [1.36, 8.02, 5.67], [7.17, 4.39, 1.39], [2.54, 1.68, 0.72], [8.31, 7.27, 0.29], [0.51, 4.85, 0.81], [3.87, 2.98, 8.12], [6.71, 1.32, 6.29], [7.71, 8.92, 3.93]]}}, "density": {"method": "The volume that VASP's r²SCAN+rVV10 gave after the learned potential's quench.", "known_error": "It was 4% from the measured density (root mean square) in 45 oxide glasses and dense films.", "g_per_cm3": 4.29}, "thermal_conductivity": {"method": "Calculated by the harmonic theory of Allen and Feldman, in r²SCAN+rVV10 without spin, by our plane-wave PAW DFT code. That relaxed the cell's atoms again at its volume, to 0.003 eV/Å, and found its force constants by perturbation theory, at 500 eV and Γ. They were interpolated to 4×4×4 wavevectors, with the long-ranged forces of the Born charges. A mode's diffusivity sums its couplings to the others by the heat flux, and we gave that sum's delta function a Gaussian's standard deviation of 1.5 meV, which is four spacings of the lower half of the modes. The modes have Bose–Einstein statistics, and the structure is frozen at every temperature. Anharmonicity, the long free paths of sound waves, any electrons' heat and a film's interfaces are left out.", "known_error": "It usually reads low, and it failed its check on films. For about 55 bulk oxide glasses at room temperature, it gave a median 0.8 of the measured value, and 0.65 to 1.1 for eight in ten. About a quarter of those were measured as diffusivities, which we multiplied by our own heat capacities. For 19 oxide and nitride films the median was 0.8 too, but that range was 0.5 to 1.6, and it predicted the changes between one laboratory's films no better than assuming none. In–Zn and In–Ga–Zn oxides read 0.45 to 0.75, and no oxide of Hf or Zr could be checked. Other temperatures are nearly unchecked, and the cold values can be much lower still, as Si₃N₄'s was at 100 K.", "at_300_k_w_per_m_k": 1.26, "along_x_y_and_z_at_300_k_w_per_m_k": [1.17, 1.19, 1.41], "by_temperature_w_per_m_k": {"100 K": 0.506, "150 K": 0.779, "200 K": 0.99, "250 K": 1.15, "300 K": 1.26, "400 K": 1.4, "500 K": 1.49, "600 K": 1.54}}, "dielectric_response": {"method": "Perturbation theory in r²SCAN+rVV10 by our DFT code, on a shifted 2×2×2 mesh, with the ions' part from the harmonic modes at Γ. One soft mode can dominate that part in a cell.", "known_error": "These weren't themselves checked against measurements. In 356 oxide cells both constants were a median 2% above those of a method in VASP, whose static constant erred by about 25% against measured oxides. That one was 1.6 to 1.8 times too high for five of nine films with much La or Zr, and only 0.4 to 0.6 of the four highest measured constants, those of Nb₂O₅, SrTa₂O₆, LaLuO₃ and a bismuth borate.", "electronic_dielectric_constant": 3.66, "static_dielectric_constant": 15.2, "mean_born_charges_e": {"Al": 2.99, "Nb": 5.28, "O": -2.13, "Zr": 4.78}}, "run_times": ["r²SCAN+rVV10 relaxation, perturbation theory with a field and Allen–Feldman sums in our DFT code (97 atoms): 390 s on 16 vCPUs (AMD EPYC)."]}